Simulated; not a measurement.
{"material": "amorphous SiO₂/largely crystalline HfO₂ with an oxide layer of 50% Sn and 50% Te", "family": "dipole layers between amorphous silica and largely crystalline hafnia", "design": {"dopant": "Sn", "codopant": "Te", "share": 50}, "added_cations_1e14_per_cm2": {"Sn": 3.63, "Te": 3.63}, "method": "Learned potentials made this structure. NEP89 quenched the two films, and PET-MAD relaxed them, and then, with every mass set to 25 u, melted the middle of the stack at 5000 K, held it at 3200 K for 4.5 ps, cooled it to 1400 K in 9 ps and then to 100 K, and relaxed it. r²SCAN at 500 eV (PAW, Γ point, dipole correction) then relaxed it for up to 12 steps, towards 0.12 eV/Å. Atoms tagged 0 stayed where the potentials put them, and those tagged 2 moved as one body. The undoped stacks' and crystalline oxides' values were calculated beforehand in the DFT code, with the same PAW files. A threshold shift is the vacuum step of a blank, which is the same stack with a layer of HfO₂, less this stack's.", "check_against_measurements": "This method missed its check: for six elements, differences between mean shifts were 0.32 V off, where 0.25 was allowed and predicting no change gives 0.44. That supports a large change's direction, and not its size. The other quantities are unchecked. No measured shift was compared for Sn. No measured shift was compared for Te.", "limits": "There is no silicon channel, gate metal or fixed charge, and the layer was put at the interface by hand. The potentials have no explicit long-range electrostatics. PET-MAD's energies favour large dipoles more than r²SCAN's do, so it probably exaggerates differences between layers. The slab's free faces can set its gap. The melt's height is fixed by an assumed volume for each oxide, which the added thickness mostly repeats.", "note": "This is one small glass. Its step scatters from glass to glass by 0.6 to 1.2 V, depending on the layer, so only the mean of many is a prediction. A state's shares are as the DFT code divides it among the atoms, and another division would give other shares.", "zero_of_the_shifts": "The blank only adds HfO₂ to HfO₂, which should shift nothing, yet its vacuum step lies 0.26 ± 0.05 V from that of the stack with no layer, for an unknown cause. So the zero of these shifts is unsure by about that much, and those from the blank were mostly more negative than the measured ones.", "threshold_shift_of_all_cells_V": {"mean": -0.39, "standard_error": 0.078, "cells": 126, "mean_from_the_stack_with_no_layer": -0.134}, "r2SCAN": {"vacuum_step_hafnia_less_silica_eV": -0.913, "slab_gap_eV": 2.958, "highest_filled_state_shares": {"Si": 0.0, "O": 0.95, "Hf": 0.05, "Te": 0.0, "Sn": 0.0}, "lowest_empty_state_shares": {"Si": 0.02, "O": 0.57, "Hf": 0.03, "Te": 0.07, "Sn": 0.31}, "threshold_shift_V": -0.871, "largest_force_left_eV_per_angstrom": 0.111, "dopants": {"Sn": {"effective_coordination_number": 4.46, "oxygen_bond_angstrom": 1.999, "share_of_its_oxygens_on_Si": 0.53, "share_of_its_oxygens_on_Hf": 0.27}, "Te": {"effective_coordination_number": 3.0, "oxygen_bond_angstrom": 1.885, "share_of_its_oxygens_on_Si": 0.42, "share_of_its_oxygens_on_Hf": 0.33}}, "Si_O_Si_bridges": 40, "oxygens_on_one_Si": 17, "O_O_bonds": 0}, "structure_from_the_learned_potentials": {"cell_angstrom": [10.5, 10.5, 30.0], "elements": "Si Si Si O O Si O Si O O O O O Si O Si O Si O O O Si O O Si O O O O O Si Si Si O Si Si O Si O O O O Si O Si O O O O O Si Si O O O Si Si O O O Si O O Si O O O O O O O O O O Hf O Hf Hf Hf O O Hf O O O O O O Hf Hf O Hf Hf O O Hf Hf O O Hf Hf Hf O O O Hf O Hf O Hf Hf O O O O O Hf O O Hf O O O O O O O O O O Hf O O O O O Hf O O Hf O O O Hf Te O O O O Sn Sn O O Te Sn O O O O Sn O O Te Te O O O O", "tags": "011111111000010101011101111100100011001111100111110000000001000010010111211122221121122112212122121221212111221211121122111121211211222121222221111111111111111111111111", "positions_angstrom": [[6.223, 4.49, 6.668], [6.145, 4.276, 9.727], [8.45, 2.74, 10.774], [3.443, 1.884, 15.023], [2.414, 8.499, 11.348], [4.635, 4.454, 11.95], [1.085, 4.878, 9.563], [10.192, 9.928, 12.946], [5.877, 5.322, 12.479], [4.187, 0.811, 6.017], [7.568, 8.087, 6.119], [6.368, 3.982, 8.196], [7.666, 4.291, 5.92], [3.862, 8.276, 12.026], [9.73, 7.758, 7.6], [5.505, 0.149, 11.665], [4.166, 2.169, 8.212], [7.862, 1.159, 13.149], [9.373, 4.705, 7.854], [8.523, 2.418, 12.343], [3.691, 9.719, 14.818], [5.951, 7.253, 17.576], [4.89, 8.663, 6.472], [10.474, 8.391, 13.42], [7.171, 6.331, 12.463], [5.551, 5.751, 9.686], [7.231, 7.137, 11.047], [6.643, 9.882, 10.78], [3.679, 10.112, 8.311], [10.27, 10.38, 7.328], [7.389, 0.018, 9.484], [9.988, 9.17, 8.342], [6.169, 7.696, 6.928], [6.127, 0.39, 8.493], [6.008, 7.258, 9.99], [4.038, 3.375, 14.74], [9.416, 6.224, 5.571], [9.2, 7.764, 6.065], [0.876, 5.066, 12.572], [4.498, 6.554, 17.011], [4.566, 9.664, 12.477], [7.563, 4.043, 10.451], [1.005, 8.758, 10.619], [8.571, 9.499, 9.019], [10.389, 3.931, 8.867], [5.103, 3.496, 10.712], [8.018, 1.458, 9.904], [9.906, 3.205, 10.231], [3.309, 5.254, 11.31], [7.535, 6.78, 17.206], [9.216, 4.729, 6.224], [3.746, 9.859, 6.691], [6.428, 7.874, 8.552], [5.076, 3.48, 6.062], [2.205, 9.547, 6.15], [0.645, 10.102, 5.994], [0.906, 2.618, 6.325], [0.977, 9.071, 8.962], [0.717, 1.18, 5.523], [3.253, 4.495, 15.547], [3.995, 2.358, 6.591], [5.842, 6.102, 6.63], [2.51, 2.918, 6.199], [4.596, 0.791, 8.974], [4.526, 0.895, 10.576], [0.59, 2.769, 7.945], [10.373, 3.712, 5.648], [0.357, 10.035, 11.434], [10.183, 8.895, 5.299], [7.031, 7.361, 13.682], [6.291, 1.115, 12.707], [4.72, 7.846, 10.72], [9.649, 4.735, 22.878], [4.495, 8.682, 20.762], [7.957, 4.99, 18.872], [0.843, 6.081, 21.04], [0.9, 0.6, 23.171], [6.149, 8.508, 24.268], [2.645, 3.262, 24.271], [6.149, 9.982, 22.879], [6.12, 6.129, 18.93], [9.785, 2.122, 20.555], [6.148, 2.01, 22.686], [0.935, 3.365, 20.891], [2.725, 8.806, 18.984], [4.397, 1.965, 24.644], [0.898, 1.97, 24.644], [4.282, 0.811, 21.018], [5.922, 2.308, 20.656], [9.648, 3.264, 24.271], [2.65, 9.985, 22.885], [9.61, 7.381, 20.604], [6.145, 3.26, 24.27], [7.523, 3.958, 17.161], [0.898, 7.218, 24.644], [9.652, 8.512, 24.272], [4.307, 10.118, 19.272], [2.649, 2.012, 22.685], [0.782, 8.58, 20.665], [4.398, 0.598, 23.17], [4.396, 5.846, 23.164], [7.826, 10.368, 19.173], [6.152, 7.258, 22.682], [4.439, 6.221, 21.112], [7.894, 1.965, 24.642], [1.01, 9.96, 19.272], [0.124, 8.802, 17.785], [2.648, 2.302, 20.491], [7.899, 7.215, 24.637], [0.898, 5.851, 23.168], [6.039, 7.347, 20.562], [0.894, 4.412, 24.697], [2.158, 7.78, 15.856], [4.305, 3.364, 20.634], [7.963, 1.024, 20.974], [4.397, 4.406, 24.692], [0.82, 4.811, 19.385], [2.642, 6.043, 19.158], [9.654, 2.014, 22.687], [2.649, 8.51, 24.27], [8.603, 10.298, 12.694], [0.878, 0.822, 21.019], [4.83, 3.524, 17.739], [9.616, 3.64, 19.161], [7.897, 4.408, 24.693], [8.017, 1.417, 14.76], [9.651, 9.985, 22.884], [9.739, 0.645, 19.1], [7.23, 3.61, 20.064], [6.148, 4.732, 22.878], [2.77, 7.417, 20.552], [5.648, 3.373, 15.088], [4.4, 7.213, 24.637], [2.647, 7.262, 22.684], [9.659, 7.264, 22.685], [2.562, 0.807, 19.07], [7.897, 5.847, 23.166], [9.688, 6.629, 15.328], [2.645, 4.734, 22.882], [7.898, 0.596, 23.171], [4.4, 9.655, 24.695], [7.897, 9.657, 24.696], [0.901, 9.66, 24.701], [3.254, 4.865, 17.562], [6.211, 2.666, 16.805], [9.699, 6.224, 18.946], [2.28, 3.489, 18.729], [3.965, 3.568, 13.118], [6.063, 0.87, 19.179], [0.535, 7.141, 16.73], [4.031, 7.771, 15.276], [5.856, 8.578, 18.62], [4.358, 0.221, 17.206], [9.31, 0.46, 15.901], [7.903, 7.575, 15.423], [0.091, 7.416, 10.792], [8.861, 9.279, 15.27], [1.158, 5.337, 17.279], [7.906, 6.147, 20.982], [10.209, 6.68, 12.592], [0.158, 0.41, 14.139], [5.933, 8.145, 16.001], [1.761, 4.149, 11.222], [2.913, 0.359, 16.044], [8.055, 8.653, 20.196], [3.879, 7.303, 13.327], [8.602, 5.584, 12.624], [7.894, 0.216, 17.214]]}, "structure_after_r2SCAN": {"cell_angstrom": [10.5, 10.5, 30.0], "elements": "Si Si Si O O Si O Si O O O O O Si O Si O Si O O O Si O O Si O O O O O Si Si Si O Si Si O Si O O O O Si O Si O O O O O Si Si O O O Si Si O O O Si O O Si O O O O O O O O O O Hf O Hf Hf Hf O O Hf O O O O O O Hf Hf O Hf Hf O O Hf Hf O O Hf Hf Hf O O O Hf O Hf O Hf Hf O O O O O Hf O O Hf O O O O O O O O O O Hf O O O O O Hf O O Hf O O O Hf Te O O O O Sn Sn O O Te Sn O O O O Sn O O Te Te O O O O", "tags": "011111111000010101011101111100100011001111100111110000000001000010010111211122221121122112212122121221212111221211121122111121211211222121222221111111111111111111111111", "positions_angstrom": [[6.223, 4.49, 6.668], [6.077, 4.29, 9.711], [8.391, 2.787, 10.755], [3.136, 1.962, 14.908], [2.383, 8.587, 11.29], [4.506, 4.486, 11.87], [1.008, 4.927, 9.593], [10.246, 10.142, 12.941], [5.763, 5.314, 12.436], [4.187, 0.811, 6.017], [7.568, 8.087, 6.119], [6.368, 3.982, 8.196], [7.666, 4.291, 5.92], [3.803, 8.304, 11.963], [9.73, 7.758, 7.6], [5.509, 0.13, 11.658], [4.166, 2.169, 8.212], [7.826, 1.264, 13.119], [9.373, 4.705, 7.854], [8.45, 2.547, 12.338], [3.176, 9.812, 14.552], [5.564, 7.419, 17.415], [4.89, 8.663, 6.472], [10.567, 8.632, 13.471], [7.053, 6.331, 12.416], [5.445, 5.749, 9.635], [7.157, 7.092, 10.986], [6.653, 9.866, 10.782], [3.679, 10.112, 8.311], [10.27, 10.38, 7.328], [7.388, 0.019, 9.491], [9.988, 9.17, 8.342], [6.169, 7.696, 6.928], [6.127, 0.39, 8.493], [5.936, 7.244, 9.95], [3.682, 3.463, 14.628], [9.416, 6.224, 5.571], [9.2, 7.764, 6.065], [0.871, 5.432, 12.634], [4.157, 6.678, 16.812], [4.606, 9.618, 12.482], [7.495, 4.086, 10.444], [0.942, 8.854, 10.645], [8.571, 9.499, 9.019], [10.389, 3.931, 8.867], [5.026, 3.5, 10.677], [7.972, 1.476, 9.923], [9.852, 3.208, 10.205], [3.221, 5.304, 11.191], [7.168, 6.958, 17.074], [9.216, 4.729, 6.224], [3.746, 9.859, 6.691], [6.428, 7.874, 8.552], [5.076, 3.48, 6.062], [2.205, 9.547, 6.15], [0.645, 10.102, 5.994], [0.906, 2.618, 6.325], [0.977, 9.071, 8.962], [0.717, 1.18, 5.523], [2.833, 4.564, 15.401], [3.995, 2.358, 6.591], [5.842, 6.102, 6.63], [2.51, 2.918, 6.199], [4.596, 0.791, 8.974], [4.524, 0.87, 10.574], [0.59, 2.769, 7.945], [10.373, 3.712, 5.648], [0.411, 10.216, 11.423], [10.183, 8.895, 5.299], [6.797, 7.44, 13.548], [6.263, 1.142, 12.669], [4.657, 7.867, 10.66], [9.145, 4.923, 22.705], [4.012, 8.858, 20.563], [7.52, 5.182, 18.738], [0.377, 6.27, 20.866], [0.396, 0.788, 22.998], [5.645, 8.696, 24.094], [2.141, 3.45, 24.097], [5.645, 10.17, 22.705], [5.681, 6.299, 18.756], [9.284, 2.313, 20.387], [5.645, 2.198, 22.512], [0.452, 3.545, 20.708], [2.21, 9.0, 18.842], [3.893, 2.153, 24.47], [0.395, 2.158, 24.47], [3.789, 0.992, 20.828], [5.429, 2.478, 20.482], [9.145, 3.452, 24.097], [2.146, 10.173, 22.711], [9.128, 7.553, 20.452], [5.642, 3.449, 24.096], [7.076, 4.182, 17.009], [0.395, 7.406, 24.47], [9.148, 8.701, 24.099], [3.811, 10.287, 19.071], [2.145, 2.2, 22.511], [0.244, 8.78, 20.446], [3.895, 0.786, 22.996], [3.893, 6.035, 22.99], [7.312, 10.512, 19.044], [5.648, 7.447, 22.508], [3.935, 6.398, 20.92], [7.391, 2.154, 24.468], [0.525, 10.183, 19.092], [-0.308, 9.057, 17.487], [2.175, 2.487, 20.325], [7.396, 7.404, 24.464], [0.394, 6.04, 22.994], [5.538, 7.507, 20.393], [0.391, 4.6, 24.523], [1.852, 7.843, 15.788], [3.824, 3.548, 20.502], [7.456, 1.192, 20.81], [3.894, 4.595, 24.518], [0.369, 4.992, 19.209], [2.155, 6.269, 18.933], [9.151, 2.203, 22.513], [2.146, 8.699, 24.097], [8.652, 10.464, 12.637], [0.386, 1.011, 20.832], [4.399, 3.66, 17.613], [9.152, 3.838, 19.001], [7.393, 4.596, 24.519], [7.899, 1.542, 14.728], [9.147, 10.173, 22.71], [9.222, 0.826, 18.937], [6.762, 3.744, 19.862], [5.644, 4.92, 22.705], [2.271, 7.598, 20.375], [5.284, 3.527, 15.004], [3.896, 7.402, 24.463], [2.144, 7.45, 22.51], [9.156, 7.452, 22.511], [2.08, 1.009, 18.864], [7.394, 6.035, 22.992], [9.378, 6.838, 15.091], [2.142, 4.923, 22.708], [7.395, 0.785, 22.997], [3.897, 9.843, 24.522], [7.394, 9.845, 24.522], [0.397, 9.849, 24.527], [2.824, 5.029, 17.384], [5.816, 2.85, 16.71], [9.267, 6.432, 18.769], [1.852, 3.69, 18.571], [3.713, 3.644, 13.005], [5.573, 1.04, 18.979], [0.17, 7.314, 16.588], [3.693, 7.935, 15.134], [5.428, 8.737, 18.461], [3.844, 0.174, 16.992], [9.01, 0.486, 15.928], [7.544, 7.763, 15.305], [-0.065, 7.602, 10.931], [8.536, 9.425, 15.063], [0.695, 5.469, 17.09], [7.428, 6.296, 20.794], [10.029, 6.908, 12.79], [0.145, 0.61, 14.167], [5.582, 8.328, 15.856], [1.596, 4.331, 11.339], [2.43, 0.44, 15.808], [7.575, 8.822, 20.068], [3.719, 7.31, 13.247], [8.512, 5.674, 12.643], [7.491, 0.206, 17.063]]}, "run_times": ["melt and quench of 2 cells with the learned potential PET-MAD, 64 runs (168 atoms): 2,907 to 5,144 s each on 4 vCPUs (AMD EPYC).", "r²SCAN relaxation, 128 runs (168 atoms): 144 to 926 s each on 16 vCPUs (AMD EPYC, Intel Xeon).", "HSE06 single point, 4 runs (168 atoms): 432 to 620 s each on 16 vCPUs (AMD EPYC)."]}